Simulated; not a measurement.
{"material": "Te in Ru", "family": "solutes and basal stacking faults in ruthenium and titanium", "design": {"metal": "Ru", "solute": "Te"}, "subject": "A solute's effect on the basal stacking fault I₂ of an hcp metal", "method": "The DFT code: r²SCAN with PAW at 420 eV and Gaussian smearing of 0.2 eV, extrapolated to none. Periodic stacks of six basal layers of four atoms, with and without the intrinsic fault I₂, have their atoms relaxed in a fixed cell, on a mesh of 17×17×6 k-points in Ru and 15×15×6 in Ti. A solute's volume comes from the stress in a crystal of 96 atoms, which the learned potential PET-OMat (for Ru) or PET-MAD (for Ti) relaxes first. V, Cr, Mn, Fe and Co are given a starting spin. If that potential finds that a rattle lowers any stack with the solute, all four start from its rattled minima, on a coarser mesh.", "check_against_measurements": {"summary": "No measured slope was found for any hcp metal, so the checks are on others. Five solutes' slopes in Cu and Ag were off by 60% of their size, and the ratio between two pure fcc metals' faults by about 30%. A sixth slope, of Mg in Al (Kritzinger 1967), whose measured change is within its own error, was missed by 36 mJ/m² for each at.%. The one hcp metal with a measured fault, Co, came out with the wrong sign (−75 mJ/m², against 27, Korner 1983), and so isn't offered.", "properties": {"slope of the stacking-fault energy": {"bar": "unchecked", "least_change_taken_as_resolved": "20 mJ/m² per at.%"}}}, "limits": "All is at 0 K. The solute takes the place of a metal atom and lies at random, so it doesn't gather at the fault, and whether it would dissolve or precipitate isn't tested. Each solute has six images of itself two bond lengths away in its layer, with their spins parallel, and the slope is that between 0 and 4.2 at.%. A solute with spin starts from one state in each cell, and no lower one is sought.", "values": [{"property": "volume that one dissolved atom adds", "value": 6.179, "unit": "Å³"}, {"property": "stacking-fault energy of the pure metal", "value": 702.062, "unit": "mJ/m²"}, {"property": "slope of the stacking-fault energy", "value": -44.21, "unit": "mJ/m² per at.%"}], "report": "Ru is hcp here, with a = 2.704 Å, c = 4.262 Å and a bulk modulus of 339 GPa.\nIn the grain, Te (in place of one Ru, 12 neighbours at 2.71–2.77 Å and the next at 3.79) changes the volume by +6.18 Å³, or +46% of one Ru atom's. The learned potential PET-OMat relaxed that cell, and r²SCAN relaxed it further.\nAt 0 K, the intrinsic stacking fault of pure Ru costs 702.1 mJ/m². With Te as a quarter of the first, second or third layer from the fault, it costs 288.3, 524.3 or 740.9. Their mean, 517.9, stands for a random solution of 4.2 at.%, at that solution's own volume, so each at.% changes the fault's energy by -44.21 mJ/m².", "cells": [{"cell": "clean grain", "k_mesh": [5, 5, 5], "energy_eV": -565507.420461315, "stress_GPa": [[-0.1759, 0.0, -0.0], [0.0, -0.1759, -0.0], [-0.0, -0.0, -0.1115]], "total_site_moment_bohr_magnetons": 0.0, "start_made_by": "the ideal lattice", "start_angstrom": {"symbols": ["Ru", "Ru", "Ru", "Ru", "Ru", "Ru", "Ru", "Ru", "Ru", "Ru", "Ru", "Ru", "Ru", "Ru", "Ru", "Ru", "Ru", "Ru", "Ru", "Ru", "Ru", "Ru", "Ru", "Ru", "Ru", "Ru", "Ru", "Ru", "Ru", "Ru", "Ru", "Ru", "Ru", "Ru", "Ru", "Ru", "Ru", "Ru", "Ru", "Ru", "Ru", "Ru", "Ru", "Ru", "Ru", "Ru", "Ru", "Ru", "Ru", "Ru", "Ru", "Ru", "Ru", "Ru", "Ru", "Ru", "Ru", "Ru", "Ru", "Ru", "Ru", "Ru", "Ru", "Ru", "Ru", "Ru", "Ru", "Ru", "Ru", "Ru", "Ru", "Ru", "Ru", "Ru", "Ru", "Ru", "Ru", "Ru", "Ru", "Ru", "Ru", "Ru", "Ru", "Ru", "Ru", "Ru", "Ru", "Ru", "Ru", "Ru", "Ru", "Ru", "Ru", "Ru", "Ru", "Ru"], "cell": [[10.8148, 0.0, 0.0], [-5.4074, 9.365892, 0.0], [0.0, 0.0, 12.7848]], "positions": [[0.0, 0.0, 0.0], [0.0, 1.560982, 2.1308], [0.0, 0.0, 4.2616], [0.0, 1.560982, 6.3924], [0.0, 0.0, 8.5232], [0.0, 1.560982, 10.654], [-1.35185, 2.341473, 0.0], [-1.35185, 3.902455, 2.1308], [-1.35185, 2.341473, 4.2616], [-1.35185, 3.902455, 6.3924], [-1.35185, 2.341473, 8.5232], [-1.35185, 3.902455, 10.654], [-2.7037, 4.682946, 0.0], [-2.7037, 6.243928, 2.1308], [-2.7037, 4.682946, 4.2616], [-2.7037, 6.243928, 6.3924], [-2.7037, 4.682946, 8.5232], [-2.7037, 6.243928, 10.654], [-4.05555, 7.024419, 0.0], [-4.05555, 8.585401, 2.1308], [-4.05555, 7.024419, 4.2616], [-4.05555, 8.585401, 6.3924], [-4.05555, 7.024419, 8.5232], [-4.05555, 8.585401, 10.654], [2.7037, 0.0, 0.0], [2.7037, 1.560982, 2.1308], [2.7037, 0.0, 4.2616], [2.7037, 1.560982, 6.3924], [2.7037, 0.0, 8.5232], [2.7037, 1.560982, 10.654], [1.35185, 2.341473, 0.0], [1.35185, 3.902455, 2.1308], [1.35185, 2.341473, 4.2616], [1.35185, 3.902455, 6.3924], [1.35185, 2.341473, 8.5232], [1.35185, 3.902455, 10.654], [0.0, 4.682946, 0.0], [0.0, 6.243928, 2.1308], [0.0, 4.682946, 4.2616], [0.0, 6.243928, 6.3924], [0.0, 4.682946, 8.5232], [0.0, 6.243928, 10.654], [-1.35185, 7.024419, 0.0], [-1.35185, 8.585401, 2.1308], [-1.35185, 7.024419, 4.2616], [-1.35185, 8.585401, 6.3924], [-1.35185, 7.024419, 8.5232], [-1.35185, 8.585401, 10.654], [5.4074, 0.0, 0.0], [5.4074, 1.560982, 2.1308], [5.4074, 0.0, 4.2616], [5.4074, 1.560982, 6.3924], [5.4074, 0.0, 8.5232], [5.4074, 1.560982, 10.654], [4.05555, 2.341473, 0.0], [4.05555, 3.902455, 2.1308], [4.05555, 2.341473, 4.2616], [4.05555, 3.902455, 6.3924], [4.05555, 2.341473, 8.5232], [4.05555, 3.902455, 10.654], [2.7037, 4.682946, 0.0], [2.7037, 6.243928, 2.1308], [2.7037, 4.682946, 4.2616], [2.7037, 6.243928, 6.3924], [2.7037, 4.682946, 8.5232], [2.7037, 6.243928, 10.654], [1.35185, 7.024419, 0.0], [1.35185, 8.585401, 2.1308], [1.35185, 7.024419, 4.2616], [1.35185, 8.585401, 6.3924], [1.35185, 7.024419, 8.5232], [1.35185, 8.585401, 10.654], [8.1111, 0.0, 0.0], [8.1111, 1.560982, 2.1308], [8.1111, 0.0, 4.2616], [8.1111, 1.560982, 6.3924], [8.1111, 0.0, 8.5232], [8.1111, 1.560982, 10.654], [6.75925, 2.341473, 0.0], [6.75925, 3.902455, 2.1308], [6.75925, 2.341473, 4.2616], [6.75925, 3.902455, 6.3924], [6.75925, 2.341473, 8.5232], [6.75925, 3.902455, 10.654], [5.4074, 4.682946, 0.0], [5.4074, 6.243928, 2.1308], [5.4074, 4.682946, 4.2616], [5.4074, 6.243928, 6.3924], [5.4074, 4.682946, 8.5232], [5.4074, 6.243928, 10.654], [4.05555, 7.024419, 0.0], [4.05555, 8.585401, 2.1308], [4.05555, 7.024419, 4.2616], [4.05555, 8.585401, 6.3924], [4.05555, 7.024419, 8.5232], [4.05555, 8.585401, 10.654]]}, "relaxed_by_dft_angstrom": {"symbols": ["Ru", "Ru", "Ru", "Ru", "Ru", "Ru", "Ru", "Ru", "Ru", "Ru", "Ru", "Ru", "Ru", "Ru", "Ru", "Ru", "Ru", "Ru", "Ru", "Ru", "Ru", "Ru", "Ru", "Ru", "Ru", "Ru", "Ru", "Ru", "Ru", "Ru", "Ru", "Ru", "Ru", "Ru", "Ru", "Ru", "Ru", "Ru", "Ru", "Ru", "Ru", "Ru", "Ru", "Ru", "Ru", "Ru", "Ru", "Ru", "Ru", "Ru", "Ru", "Ru", "Ru", "Ru", "Ru", "Ru", "Ru", "Ru", "Ru", "Ru", "Ru", "Ru", "Ru", "Ru", "Ru", "Ru", "Ru", "Ru", "Ru", "Ru", "Ru", "Ru", "Ru", "Ru", "Ru", "Ru", "Ru", "Ru", "Ru", "Ru", "Ru", "Ru", "Ru", "Ru", "Ru", "Ru", "Ru", "Ru", "Ru", "Ru", "Ru", "Ru", "Ru", "Ru", "Ru", "Ru"], "cell": [[10.8148, 0.0, 0.0], [-5.4074, 9.365892, 0.0], [0.0, 0.0, 12.7848]], "positions": [[-0.0, -0.0, -0.0], [0.0, 1.560982, 2.1308], [-0.0, -0.0, 4.2616], [0.0, 1.560982, 6.3924], [-0.0, -0.0, 8.5232], [0.0, 1.560982, 10.654], [-1.35185, 2.341473, -0.0], [-1.35185, 3.902455, 2.1308], [-1.35185, 2.341473, 4.2616], [-1.35185, 3.902455, 6.3924], [-1.35185, 2.341473, 8.5232], [-1.35185, 3.902455, 10.654], [-2.7037, 4.682946, -0.0], [-2.7037, 6.243928, 2.1308], [-2.7037, 4.682946, 4.2616], [-2.7037, 6.243928, 6.3924], [-2.7037, 4.682946, 8.5232], [-2.7037, 6.243928, 10.654], [-4.05555, 7.024419, -0.0], [-4.05555, 8.585401, 2.1308], [-4.05555, 7.024419, 4.2616], [-4.05555, 8.585401, 6.3924], [-4.05555, 7.024419, 8.5232], [-4.05555, 8.585401, 10.654], [2.7037, -0.0, -0.0], [2.7037, 1.560982, 2.1308], [2.7037, -0.0, 4.2616], [2.7037, 1.560982, 6.3924], [2.7037, -0.0, 8.5232], [2.7037, 1.560982, 10.654], [1.35185, 2.341473, -0.0], [1.35185, 3.902455, 2.1308], [1.35185, 2.341473, 4.2616], [1.35185, 3.902455, 6.3924], [1.35185, 2.341473, 8.5232], [1.35185, 3.902455, 10.654], [-0.0, 4.682946, -0.0], [0.0, 6.243928, 2.1308], [-0.0, 4.682946, 4.2616], [0.0, 6.243928, 6.3924], [-0.0, 4.682946, 8.5232], [0.0, 6.243928, 10.654], [-1.35185, 7.024419, -0.0], [-1.35185, 8.585401, 2.1308], [-1.35185, 7.024419, 4.2616], [-1.35185, 8.585401, 6.3924], [-1.35185, 7.024419, 8.5232], [-1.35185, 8.585401, 10.654], [5.4074, -0.0, -0.0], [5.4074, 1.560982, 2.1308], [5.4074, -0.0, 4.2616], [5.4074, 1.560982, 6.3924], [5.4074, -0.0, 8.5232], [5.4074, 1.560982, 10.654], [4.05555, 2.341473, -0.0], [4.05555, 3.902455, 2.1308], [4.05555, 2.341473, 4.2616], [4.05555, 3.902455, 6.3924], [4.05555, 2.341473, 8.5232], [4.05555, 3.902455, 10.654], [2.7037, 4.682946, -0.0], [2.7037, 6.243928, 2.1308], [2.7037, 4.682946, 4.2616], [2.7037, 6.243928, 6.3924], [2.7037, 4.682946, 8.5232], [2.7037, 6.243928, 10.654], [1.35185, 7.024419, -0.0], [1.35185, 8.585401, 2.1308], [1.35185, 7.024419, 4.2616], [1.35185, 8.585401, 6.3924], [1.35185, 7.024419, 8.5232], [1.35185, 8.585401, 10.654], [8.1111, -0.0, -0.0], [8.1111, 1.560982, 2.1308], [8.1111, -0.0, 4.2616], [8.1111, 1.560982, 6.3924], [8.1111, -0.0, 8.5232], [8.1111, 1.560982, 10.654], [6.75925, 2.341473, -0.0], [6.75925, 3.902455, 2.1308], [6.75925, 2.341473, 4.2616], [6.75925, 3.902455, 6.3924], [6.75925, 2.341473, 8.5232], [6.75925, 3.902455, 10.654], [5.4074, 4.682946, -0.0], [5.4074, 6.243928, 2.1308], [5.4074, 4.682946, 4.2616], [5.4074, 6.243928, 6.3924], [5.4074, 4.682946, 8.5232], [5.4074, 6.243928, 10.654], [4.05555, 7.024419, -0.0], [4.05555, 8.585401, 2.1308], [4.05555, 7.024419, 4.2616], [4.05555, 8.585401, 6.3924], [4.05555, 7.024419, 8.5232], [4.05555, 8.585401, 10.654]]}}, {"cell": "grain with one Te", "site": "in place of one Ru, 12 neighbours at 2.71–2.77 Å and the next at 3.79", "energy_from_the_grain_eV": 0.0, "k_mesh": [5, 5, 5], "energy_eV": -566609.8964936142, "stress_GPa": [[-1.6159, -0.0, -0.0], [-0.0, -1.6159, -0.0], [-0.0, -0.0, -2.0827]], "total_site_moment_bohr_magnetons": 0.0, "start_made_by": "relaxation in the learned potential PET-OMat", "start_angstrom": {"symbols": ["Te", "Ru", "Ru", "Ru", "Ru", "Ru", "Ru", "Ru", "Ru", "Ru", "Ru", "Ru", "Ru", "Ru", "Ru", "Ru", "Ru", "Ru", "Ru", "Ru", "Ru", "Ru", "Ru", "Ru", "Ru", "Ru", "Ru", "Ru", "Ru", "Ru", "Ru", "Ru", "Ru", "Ru", "Ru", "Ru", "Ru", "Ru", "Ru", "Ru", "Ru", "Ru", "Ru", "Ru", "Ru", "Ru", "Ru", "Ru", "Ru", "Ru", "Ru", "Ru", "Ru", "Ru", "Ru", "Ru", "Ru", "Ru", "Ru", "Ru", "Ru", "Ru", "Ru", "Ru", "Ru", "Ru", "Ru", "Ru", "Ru", "Ru", "Ru", "Ru", "Ru", "Ru", "Ru", "Ru", "Ru", "Ru", "Ru", "Ru", "Ru", "Ru", "Ru", "Ru", "Ru", "Ru", "Ru", "Ru", "Ru", "Ru", "Ru", "Ru", "Ru", "Ru", "Ru", "Ru"], "cell": [[10.8148, 0.0, 0.0], [-5.4074, 9.365892, 0.0], [0.0, 0.0, 12.7848]], "positions": [[0.000944, 0.003896, 0.004883], [0.000944, 1.600455, 2.190691], [0.000944, 0.003896, 4.263176], [0.000944, 1.562412, 6.397283], [0.000944, 0.003896, 8.53139], [0.000944, 1.600455, 10.603875], [-1.392661, 2.397645, 0.004883], [-1.352374, 3.910602, 2.14815], [-1.358308, 2.350015, 4.280119], [-1.351374, 3.909857, 6.397283], [-1.358308, 2.350015, 8.514447], [-1.352374, 3.910602, 10.646416], [-2.694449, 4.691638, 0.004883], [-2.699809, 6.244427, 2.14815], [-2.702922, 4.686747, 4.269856], [-2.699954, 6.245666, 6.397283], [-2.702922, 4.686747, 8.52471], [-2.699809, 6.244427, 10.646416], [-4.030212, 6.966016, 0.004883], [-4.023796, 8.571509, 2.190691], [-4.054284, 7.019582, 4.280119], [-4.056742, 8.590531, 6.397283], [-4.054284, 7.019582, 8.514447], [-4.023796, 8.571509, 10.603875], [2.770794, 0.01392, 0.004883], [2.705352, 1.565287, 2.142563], [2.712368, 0.007984, 4.280119], [2.706305, 1.565837, 6.397283], [2.712368, 0.007984, 8.514447], [2.705352, 1.565287, 10.652003], [1.39455, 2.397645, 0.004883], [1.354263, 3.910602, 2.14815], [1.360196, 2.350015, 4.280119], [1.353263, 3.909857, 6.397283], [1.360196, 2.350015, 8.514447], [1.354263, 3.910602, 10.646416], [0.000944, 4.68159, 0.004883], [0.000944, 6.247824, 2.134812], [0.000944, 4.690718, 4.269536], [0.000944, 6.247824, 6.397283], [0.000944, 4.690718, 8.52503], [0.000944, 6.247824, 10.659754], [-1.355454, 7.030941, 0.004883], [-1.34649, 8.588444, 2.14815], [-1.347549, 7.026377, 4.269536], [-1.347636, 8.58795, 6.397283], [-1.347549, 7.026377, 8.52503], [-1.34649, 8.588444, 10.646416], [5.408344, -0.005696, 0.004883], [5.408344, 1.566208, 2.139902], [5.408344, 0.004088, 4.269856], [5.408344, 1.566899, 6.397283], [5.408344, 0.004088, 8.52471], [5.408344, 1.566208, 10.654664], [4.056851, 2.345576, 0.004883], [4.057646, 3.905687, 2.139902], [4.055653, 2.344883, 4.267899], [4.058244, 3.905341, 6.397283], [4.055653, 2.344883, 8.526667], [4.057646, 3.905687, 10.654664], [2.696337, 4.691638, 0.004883], [2.701697, 6.244427, 2.14815], [2.70481, 4.686747, 4.269856], [2.701843, 6.245666, 6.397283], [2.70481, 4.686747, 8.52471], [2.701697, 6.244427, 10.646416], [1.357343, 7.030941, 0.004883], [1.348379, 8.588444, 2.14815], [1.349437, 7.026377, 4.269536], [1.349524, 8.58795, 6.397283], [1.349437, 7.026377, 8.52503], [1.348379, 8.588444, 10.646416], [8.045894, 0.01392, 0.004883], [8.111336, 1.565287, 2.142563], [8.10432, 0.007984, 4.280119], [8.110384, 1.565837, 6.397283], [8.10432, 0.007984, 8.514447], [8.111336, 1.565287, 10.652003], [6.759837, 2.345576, 0.004883], [6.759043, 3.905687, 2.139902], [6.761036, 2.344883, 4.267899], [6.758444, 3.905341, 6.397283], [6.761036, 2.344883, 8.526667], [6.759043, 3.905687, 10.654664], [5.408344, 4.68643, 0.004883], [5.408344, 6.247007, 2.142563], [5.408344, 4.687814, 4.267899], [5.408344, 6.245907, 6.397283], [5.408344, 4.687814, 8.526667], [5.408344, 6.247007, 10.652003], [4.0321, 6.966016, 0.004883], [4.025684, 8.571509, 2.190691], [4.056172, 7.019582, 4.280119], [4.058631, 8.590531, 6.397283], [4.056172, 7.019582, 8.514447], [4.025684, 8.571509, 10.603875]]}, "relaxed_by_dft_angstrom": {"symbols": ["Te", "Ru", "Ru", "Ru", "Ru", "Ru", "Ru", "Ru", "Ru", "Ru", "Ru", "Ru", "Ru", "Ru", "Ru", "Ru", "Ru", "Ru", "Ru", "Ru", "Ru", "Ru", "Ru", "Ru", "Ru", "Ru", "Ru", "Ru", "Ru", "Ru", "Ru", "Ru", "Ru", "Ru", "Ru", "Ru", "Ru", "Ru", "Ru", "Ru", "Ru", "Ru", "Ru", "Ru", "Ru", "Ru", "Ru", "Ru", "Ru", "Ru", "Ru", "Ru", "Ru", "Ru", "Ru", "Ru", "Ru", "Ru", "Ru", "Ru", "Ru", "Ru", "Ru", "Ru", "Ru", "Ru", "Ru", "Ru", "Ru", "Ru", "Ru", "Ru", "Ru", "Ru", "Ru", "Ru", "Ru", "Ru", "Ru", "Ru", "Ru", "Ru", "Ru", "Ru", "Ru", "Ru", "Ru", "Ru", "Ru", "Ru", "Ru", "Ru", "Ru", "Ru", "Ru", "Ru"], "cell": [[10.8148, 0.0, 0.0], [-5.4074, 9.365892, 0.0], [0.0, 0.0, 12.7848]], "positions": [[0.000944, 0.003896, 0.004883], [0.000944, 1.600506, 2.191459], [0.000944, 0.003896, 4.267897], [0.000944, 1.566186, 6.397283], [0.000944, 0.003896, 8.526669], [0.000944, 1.600506, 10.603107], [-1.395288, 2.394231, 0.004883], [-1.353921, 3.90807, 2.146455], [-1.360853, 2.351823, 4.279631], [-1.352454, 3.910663, 6.397283], [-1.360853, 2.351823, 8.514935], [-1.353921, 3.90807, 10.648111], [-2.696762, 4.690303, 0.004883], [-2.702775, 6.244354, 2.146455], [-2.703046, 4.686675, 4.27194], [-2.699796, 6.244327, 6.397283], [-2.703046, 4.686675, 8.522626], [-2.702775, 6.244354, 10.648111], [-4.034482, 6.965448, 0.004883], [-4.023751, 8.571484, 2.191459], [-4.053991, 7.016474, 4.279631], [-4.053473, 8.588644, 6.397283], [-4.053991, 7.016474, 8.514935], [-4.023751, 8.571484, 10.603107], [2.769151, 0.017902, 0.004883], [2.707986, 1.566808, 2.144722], [2.715207, 0.009284, 4.279631], [2.705054, 1.565115, 6.397283], [2.715207, 0.009284, 8.514935], [2.707986, 1.566808, 10.649844], [1.397177, 2.394231, 0.004883], [1.355809, 3.90807, 2.146455], [1.362741, 2.351823, 4.279631], [1.354343, 3.910663, 6.397283], [1.362741, 2.351823, 8.514935], [1.355809, 3.90807, 10.648111], [0.000944, 4.678847, 0.004883], [0.000944, 6.247824, 2.13518], [0.000944, 4.689144, 4.265929], [0.000944, 6.247824, 6.397283], [0.000944, 4.689144, 8.528637], [0.000944, 6.247824, 10.659386], [-1.35783, 7.032313, 0.004883], [-1.347909, 8.591049, 2.146455], [-1.348912, 7.027164, 4.265929], [-1.346397, 8.588482, 6.397283], [-1.348912, 7.027164, 8.528637], [-1.347909, 8.591049, 10.648111], [5.408344, -0.003025, 0.004883], [5.408344, 1.565231, 2.13945], [5.408344, 0.004231, 4.27194], [5.408344, 1.567409, 6.397283], [5.408344, 0.004231, 8.522626], [5.408344, 1.565231, 10.655116], [4.05333, 2.343542, 0.004883], [4.0568, 3.906175, 2.13945], [4.054392, 2.344155, 4.266343], [4.058686, 3.905086, 6.397283], [4.054392, 2.344155, 8.528223], [4.0568, 3.906175, 10.655116], [2.69865, 4.690303, 0.004883], [2.704663, 6.244354, 2.146455], [2.704934, 4.686675, 4.27194], [2.701684, 6.244327, 6.397283], [2.704934, 4.686675, 8.522626], [2.704663, 6.244354, 10.648111], [1.359719, 7.032313, 0.004883], [1.349798, 8.591049, 2.146455], [1.350801, 7.027164, 4.265929], [1.348286, 8.588482, 6.397283], [1.350801, 7.027164, 8.528637], [1.349798, 8.591049, 10.648111], [8.047537, 0.017902, 0.004883], [8.108702, 1.566808, 2.144722], [8.101482, 0.009284, 4.279631], [8.111634, 1.565115, 6.397283], [8.101482, 0.009284, 8.514935], [8.108702, 1.566808, 10.649844], [6.763359, 2.343542, 0.004883], [6.759889, 3.906175, 2.13945], [6.762297, 2.344155, 4.266343], [6.758002, 3.905086, 6.397283], [6.762297, 2.344155, 8.528223], [6.759889, 3.906175, 10.655116], [5.408344, 4.690496, 0.004883], [5.408344, 6.243965, 2.144722], [5.408344, 4.68927, 4.266343], [5.408344, 6.247351, 6.397283], [5.408344, 4.68927, 8.528223], [5.408344, 6.243965, 10.649844], [4.03637, 6.965448, 0.004883], [4.02564, 8.571484, 2.191459], [4.055879, 7.016474, 4.279631], [4.055362, 8.588644, 6.397283], [4.055879, 7.016474, 8.514935], [4.02564, 8.571484, 10.603107]]}}, {"cell": "close-packed stack, pure, with no fault", "k_mesh": [17, 17, 6], "energy_eV": -141376.86864928063, "stress_GPa": [[-0.0061, -0.0, -0.0], [-0.0, -0.0061, 0.0], [-0.0, 0.0, -0.0593]], "total_site_moment_bohr_magnetons": 0.0, "start_made_by": "the ideal lattice", "start_angstrom": {"symbols": ["Ru", "Ru", "Ru", "Ru", "Ru", "Ru", "Ru", "Ru", "Ru", "Ru", "Ru", "Ru", "Ru", "Ru", "Ru", "Ru", "Ru", "Ru", "Ru", "Ru", "Ru", "Ru", "Ru", "Ru"], "cell": [[5.408, 0.0, 0.0], [2.704, 4.683465, 0.0], [0.0, 0.0, 12.786]], "positions": [[0.0, 0.0, 0.0], [6.76, 3.902888, 2.131], [1.352, 2.341733, 0.0], [5.408, 1.561155, 2.131], [2.704, 0.0, 0.0], [4.056, 3.902888, 2.131], [4.056, 2.341733, 0.0], [2.704, 1.561155, 2.131], [0.0, 0.0, 4.262], [6.76, 3.902888, 6.393], [1.352, 2.341733, 4.262], [5.408, 1.561155, 6.393], [2.704, 0.0, 4.262], [4.056, 3.902888, 6.393], [4.056, 2.341733, 4.262], [2.704, 1.561155, 6.393], [0.0, 0.0, 8.524], [6.76, 3.902888, 10.655], [1.352, 2.341733, 8.524], [5.408, 1.561155, 10.655], [2.704, 0.0, 8.524], [4.056, 3.902888, 10.655], [4.056, 2.341733, 8.524], [2.704, 1.561155, 10.655]]}, "relaxed_by_dft_angstrom": {"symbols": ["Ru", "Ru", "Ru", "Ru", "Ru", "Ru", "Ru", "Ru", "Ru", "Ru", "Ru", "Ru", "Ru", "Ru", "Ru", "Ru", "Ru", "Ru", "Ru", "Ru", "Ru", "Ru", "Ru", "Ru"], "cell": [[5.408, 0.0, 0.0], [2.704, 4.683465, 0.0], [0.0, 0.0, 12.786]], "positions": [[-0.0, 0.0, -0.0], [6.76, 3.902888, 2.131], [1.352, 2.341733, -0.0], [5.408, 1.561155, 2.131], [2.704, 0.0, -0.0], [4.056, 3.902888, 2.131], [4.056, 2.341733, -0.0], [2.704, 1.561155, 2.131], [-0.0, 0.0, 4.262], [6.76, 3.902888, 6.393], [1.352, 2.341733, 4.262], [5.408, 1.561155, 6.393], [2.704, 0.0, 4.262], [4.056, 3.902888, 6.393], [4.056, 2.341733, 4.262], [2.704, 1.561155, 6.393], [-0.0, 0.0, 8.524], [6.76, 3.902888, 10.655], [1.352, 2.341733, 8.524], [5.408, 1.561155, 10.655], [2.704, 0.0, 8.524], [4.056, 3.902888, 10.655], [4.056, 2.341733, 8.524], [2.704, 1.561155, 10.655]]}}, {"cell": "close-packed stack, pure, with a fault", "k_mesh": [17, 17, 6], "energy_eV": -141375.7587891387, "stress_GPa": [[0.8181, -0.0008, 0.0001], [-0.0008, 0.8171, -0.0001], [0.0001, -0.0001, -4.6224]], "total_site_moment_bohr_magnetons": 0.0, "start_made_by": "the ideal lattice", "start_angstrom": {"symbols": ["Ru", "Ru", "Ru", "Ru", "Ru", "Ru", "Ru", "Ru", "Ru", "Ru", "Ru", "Ru", "Ru", "Ru", "Ru", "Ru", "Ru", "Ru", "Ru", "Ru", "Ru", "Ru", "Ru", "Ru"], "cell": [[5.408, 0.0, 0.0], [2.704, 4.683465, 0.0], [-1.352, 0.780578, 12.786]], "positions": [[0.0, 0.0, 0.0], [6.76, 3.902888, 2.131], [1.352, 2.341733, 0.0], [5.408, 1.561155, 2.131], [2.704, 0.0, 0.0], [4.056, 3.902888, 2.131], [4.056, 2.341733, 0.0], [2.704, 1.561155, 2.131], [2.704, 4.683465, 4.262], [1.352, 3.902888, 6.393], [1.352, 2.341733, 4.262], [0.0, 1.561155, 6.393], [5.408, 4.683465, 4.262], [4.056, 3.902888, 6.393], [4.056, 2.341733, 4.262], [2.704, 1.561155, 6.393], [2.704, 4.683465, 8.524], [1.352, 3.902888, 10.655], [1.352, 2.341733, 8.524], [0.0, 1.561155, 10.655], [5.408, 4.683465, 8.524], [4.056, 3.902888, 10.655], [4.056, 2.341733, 8.524], [2.704, 1.561155, 10.655]]}, "relaxed_by_dft_angstrom": {"symbols": ["Ru", "Ru", "Ru", "Ru", "Ru", "Ru", "Ru", "Ru", "Ru", "Ru", "Ru", "Ru", "Ru", "Ru", "Ru", "Ru", "Ru", "Ru", "Ru", "Ru", "Ru", "Ru", "Ru", "Ru"], "cell": [[5.408, 0.0, 0.0], [2.704, 4.683465, 0.0], [-1.352, 0.780578, 12.786]], "positions": [[3.4e-05, -2e-05, 0.042559], [6.760016, 3.902878, 2.158645], [1.352034, 2.341713, 0.042559], [5.408016, 1.561146, 2.158645], [2.704034, -2e-05, 0.042559], [4.056016, 3.902878, 2.158645], [4.056034, 2.341713, 0.042559], [2.704016, 1.561146, 2.158645], [2.704011, 4.683459, 4.260442], [1.351989, 3.902894, 6.394558], [1.352011, 2.341726, 4.260442], [-1.1e-05, 1.561162, 6.394558], [5.408011, 4.683459, 4.260442], [4.055989, 3.902894, 6.394558], [4.056011, 2.341726, 4.260442], [2.703989, 1.561162, 6.394558], [2.703984, 4.683475, 8.496355], [1.351966, 3.902908, 10.612441], [1.351984, 2.341742, 8.496355], [-3.4e-05, 1.561175, 10.612441], [5.407984, 4.683475, 8.496355], [4.055966, 3.902908, 10.612441], [4.055984, 2.341742, 8.496355], [2.703966, 1.561175, 10.612441]]}}, {"cell": "close-packed stack, one Te, with no fault", "k_mesh": [17, 17, 6], "energy_eV": -142479.15718343036, "stress_GPa": [[0.5288, -0.0, -0.0], [-0.0, 0.5288, -0.0], [-0.0, -0.0, -1.0787]], "total_site_moment_bohr_magnetons": 0.0, "start_made_by": "the ideal lattice", "start_angstrom": {"symbols": ["Te", "Ru", "Ru", "Ru", "Ru", "Ru", "Ru", "Ru", "Ru", "Ru", "Ru", "Ru", "Ru", "Ru", "Ru", "Ru", "Ru", "Ru", "Ru", "Ru", "Ru", "Ru", "Ru", "Ru"], "cell": [[5.442, 0.0, 0.0], [2.721, 4.71291, 0.0], [0.0, 0.0, 12.867]], "positions": [[0.0, 0.0, 0.0], [6.8025, 3.927425, 2.1445], [1.3605, 2.356455, 0.0], [5.442, 1.57097, 2.1445], [2.721, 0.0, 0.0], [4.0815, 3.927425, 2.1445], [4.0815, 2.356455, 0.0], [2.721, 1.57097, 2.1445], [0.0, 0.0, 4.289], [6.8025, 3.927425, 6.4335], [1.3605, 2.356455, 4.289], [5.442, 1.57097, 6.4335], [2.721, 0.0, 4.289], [4.0815, 3.927425, 6.4335], [4.0815, 2.356455, 4.289], [2.721, 1.57097, 6.4335], [0.0, 0.0, 8.578], [6.8025, 3.927425, 10.7225], [1.3605, 2.356455, 8.578], [5.442, 1.57097, 10.7225], [2.721, 0.0, 8.578], [4.0815, 3.927425, 10.7225], [4.0815, 2.356455, 8.578], [2.721, 1.57097, 10.7225]]}, "relaxed_by_dft_angstrom": {"symbols": ["Te", "Ru", "Ru", "Ru", "Ru", "Ru", "Ru", "Ru", "Ru", "Ru", "Ru", "Ru", "Ru", "Ru", "Ru", "Ru", "Ru", "Ru", "Ru", "Ru", "Ru", "Ru", "Ru", "Ru"], "cell": [[5.442, 0.0, 0.0], [2.721, 4.71291, 0.0], [0.0, 0.0, 12.867]], "positions": [[-0.0, -0.0, -0.0], [6.780527, 3.914739, 2.219826], [1.380909, 2.344672, -0.0], [5.442, 1.596342, 2.219826], [2.721, 0.023566, -0.0], [4.103473, 3.914739, 2.219826], [4.061091, 2.344672, -0.0], [2.721, 1.57097, 2.173264], [-0.0, -0.0, 4.305093], [6.806194, 3.929557, 6.4335], [1.373723, 2.348821, 4.315192], [5.442, 1.566705, 6.4335], [2.721, 0.015268, 4.315192], [4.077806, 3.929557, 6.4335], [4.068277, 2.348821, 4.315192], [2.721, 1.57097, 6.4335], [-0.0, -0.0, 8.561907], [6.780527, 3.914739, 10.647174], [1.373723, 2.348821, 8.551808], [5.442, 1.596342, 10.647174], [2.721, 0.015268, 8.551808], [4.103473, 3.914739, 10.647174], [4.068277, 2.348821, 8.551808], [2.721, 1.57097, 10.693736]]}}, {"cell": "close-packed stack, one Te in layer 1 from a fault", "k_mesh": [17, 17, 6], "energy_eV": -142478.69565091515, "stress_GPa": [[0.9893, -0.0474, -0.0467], [-0.0474, 0.9346, 0.0269], [-0.0467, 0.0269, -4.2271]], "total_site_moment_bohr_magnetons": 0.0, "start_made_by": "the ideal lattice", "start_angstrom": {"symbols": ["Te", "Ru", "Ru", "Ru", "Ru", "Ru", "Ru", "Ru", "Ru", "Ru", "Ru", "Ru", "Ru", "Ru", "Ru", "Ru", "Ru", "Ru", "Ru", "Ru", "Ru", "Ru", "Ru", "Ru"], "cell": [[5.442, 0.0, 0.0], [2.721, 4.71291, 0.0], [-1.3605, 0.785485, 12.867]], "positions": [[0.0, 0.0, 0.0], [6.8025, 3.927425, 2.1445], [1.3605, 2.356455, 0.0], [5.442, 1.57097, 2.1445], [2.721, 0.0, 0.0], [4.0815, 3.927425, 2.1445], [4.0815, 2.356455, 0.0], [2.721, 1.57097, 2.1445], [2.721, 4.71291, 4.289], [1.3605, 3.927425, 6.4335], [1.3605, 2.356455, 4.289], [0.0, 1.57097, 6.4335], [5.442, 4.71291, 4.289], [4.0815, 3.927425, 6.4335], [4.0815, 2.356455, 4.289], [2.721, 1.57097, 6.4335], [2.721, 4.71291, 8.578], [1.3605, 3.927425, 10.7225], [1.3605, 2.356455, 8.578], [-0.0, 1.57097, 10.7225], [5.442, 4.71291, 8.578], [4.0815, 3.927425, 10.7225], [4.0815, 2.356455, 8.578], [2.721, 1.57097, 10.7225]]}, "relaxed_by_dft_angstrom": {"symbols": ["Te", "Ru", "Ru", "Ru", "Ru", "Ru", "Ru", "Ru", "Ru", "Ru", "Ru", "Ru", "Ru", "Ru", "Ru", "Ru", "Ru", "Ru", "Ru", "Ru", "Ru", "Ru", "Ru", "Ru"], "cell": [[5.442, 0.0, 0.0], [2.721, 4.71291, 0.0], [-1.3605, 0.785485, 12.867]], "positions": [[0.001736, -0.001002, -0.005639], [6.791867, 3.920364, 2.239371], [1.351792, 2.361483, 0.038569], [5.442798, 1.583709, 2.239371], [2.722674, -0.010975, 0.034616], [4.094772, 3.919763, 2.242836], [4.091842, 2.360493, 0.034616], [2.721776, 1.570522, 2.177913], [2.722461, 4.712067, 4.310211], [1.361752, 3.930869, 6.43624], [1.370369, 2.350757, 4.323019], [-0.002357, 1.568164, 6.43624], [5.440942, 4.723044, 4.315403], [4.081026, 3.927698, 6.445442], [4.072195, 2.352304, 4.315403], [2.72502, 1.568649, 6.41522], [2.723238, 4.711618, 8.522143], [1.355887, 3.865787, 10.619824], [1.360168, 2.356647, 8.549845], [0.051074, 1.605784, 10.619824], [5.438076, 4.714465, 8.532227], [4.084385, 3.92576, 10.679823], [4.078191, 2.359075, 8.532227], [2.664316, 1.603696, 10.615257]]}}, {"cell": "close-packed stack, one Te in layer 2 from a fault", "k_mesh": [17, 17, 6], "energy_eV": -142478.3178270123, "stress_GPa": [[1.1327, -0.0892, -0.0327], [-0.0892, 1.0297, 0.0189], [-0.0327, 0.0189, -4.906]], "total_site_moment_bohr_magnetons": 0.0, "start_made_by": "the ideal lattice", "start_angstrom": {"symbols": ["Ru", "Te", "Ru", "Ru", "Ru", "Ru", "Ru", "Ru", "Ru", "Ru", "Ru", "Ru", "Ru", "Ru", "Ru", "Ru", "Ru", "Ru", "Ru", "Ru", "Ru", "Ru", "Ru", "Ru"], "cell": [[5.442, 0.0, 0.0], [2.721, 4.71291, 0.0], [-1.3605, 0.785485, 12.867]], "positions": [[0.0, 0.0, 0.0], [6.8025, 3.927425, 2.1445], [1.3605, 2.356455, 0.0], [5.442, 1.57097, 2.1445], [2.721, 0.0, 0.0], [4.0815, 3.927425, 2.1445], [4.0815, 2.356455, 0.0], [2.721, 1.57097, 2.1445], [2.721, 4.71291, 4.289], [1.3605, 3.927425, 6.4335], [1.3605, 2.356455, 4.289], [0.0, 1.57097, 6.4335], [5.442, 4.71291, 4.289], [4.0815, 3.927425, 6.4335], [4.0815, 2.356455, 4.289], [2.721, 1.57097, 6.4335], [2.721, 4.71291, 8.578], [1.3605, 3.927425, 10.7225], [1.3605, 2.356455, 8.578], [-0.0, 1.57097, 10.7225], [5.442, 4.71291, 8.578], [4.0815, 3.927425, 10.7225], [4.0815, 2.356455, 8.578], [2.721, 1.57097, 10.7225]]}, "relaxed_by_dft_angstrom": {"symbols": ["Ru", "Te", "Ru", "Ru", "Ru", "Ru", "Ru", "Ru", "Ru", "Ru", "Ru", "Ru", "Ru", "Ru", "Ru", "Ru", "Ru", "Ru", "Ru", "Ru", "Ru", "Ru", "Ru", "Ru"], "cell": [[5.442, 0.0, 0.0], [2.721, 4.71291, 0.0], [-1.3605, 0.785485, 12.867]], "positions": [[0.052529, 0.038627, -0.04439], [6.806079, 3.925359, 2.14567], [1.353312, 2.29165, -0.04439], [5.417071, 1.585363, 2.171686], [2.663399, 0.033256, -0.044969], [4.083825, 3.897452, 2.172265], [4.085179, 2.354331, 0.017498], [2.74812, 1.583943, 2.172265], [2.741474, 4.725263, 4.358529], [1.362378, 3.926341, 6.434931], [1.360039, 2.332548, 4.358529], [-0.009268, 1.576321, 6.467252], [5.42191, 4.724509, 4.369389], [4.081324, 3.915587, 6.457811], [4.083883, 2.355079, 4.329338], [2.731164, 1.577041, 6.457811], [2.717407, 4.712715, 8.544366], [1.336344, 3.941372, 10.651404], [1.358872, 2.359664, 8.544366], [0.006023, 1.567493, 10.724996], [5.442889, 4.712397, 8.552222], [4.105797, 3.94749, 10.669266], [4.08048, 2.357044, 8.534888], [2.715772, 1.539895, 10.669266]]}}, {"cell": "close-packed stack, one Te in layer 3 from a fault", "k_mesh": [17, 17, 6], "energy_eV": -142477.97114201452, "stress_GPa": [[1.3989, -0.0177, 0.0356], [-0.0177, 1.3785, -0.0206], [0.0356, -0.0206, -5.734]], "total_site_moment_bohr_magnetons": 0.0, "start_made_by": "the ideal lattice", "start_angstrom": {"symbols": ["Ru", "Ru", "Ru", "Ru", "Ru", "Ru", "Ru", "Ru", "Te", "Ru", "Ru", "Ru", "Ru", "Ru", "Ru", "Ru", "Ru", "Ru", "Ru", "Ru", "Ru", "Ru", "Ru", "Ru"], "cell": [[5.442, 0.0, 0.0], [2.721, 4.71291, 0.0], [-1.3605, 0.785485, 12.867]], "positions": [[0.0, 0.0, 0.0], [6.8025, 3.927425, 2.1445], [1.3605, 2.356455, 0.0], [5.442, 1.57097, 2.1445], [2.721, 0.0, 0.0], [4.0815, 3.927425, 2.1445], [4.0815, 2.356455, 0.0], [2.721, 1.57097, 2.1445], [2.721, 4.71291, 4.289], [1.3605, 3.927425, 6.4335], [1.3605, 2.356455, 4.289], [0.0, 1.57097, 6.4335], [5.442, 4.71291, 4.289], [4.0815, 3.927425, 6.4335], [4.0815, 2.356455, 4.289], [2.721, 1.57097, 6.4335], [2.721, 4.71291, 8.578], [1.3605, 3.927425, 10.7225], [1.3605, 2.356455, 8.578], [-0.0, 1.57097, 10.7225], [5.442, 4.71291, 8.578], [4.0815, 3.927425, 10.7225], [4.0815, 2.356455, 8.578], [2.721, 1.57097, 10.7225]]}, "relaxed_by_dft_angstrom": {"symbols": ["Ru", "Ru", "Ru", "Ru", "Ru", "Ru", "Ru", "Ru", "Te", "Ru", "Ru", "Ru", "Ru", "Ru", "Ru", "Ru", "Ru", "Ru", "Ru", "Ru", "Ru", "Ru", "Ru", "Ru"], "cell": [[5.442, 0.0, 0.0], [2.721, 4.71291, 0.0], [-1.3605, 0.785485, 12.867]], "positions": [[0.01032, -0.005958, 0.048787], [6.782809, 3.915704, 2.106147], [1.348581, 2.363337, 0.009923], [5.442305, 1.593884, 2.106147], [2.712639, -0.01553, 0.012436], [4.104065, 3.914397, 2.105261], [4.090769, 2.371461, 0.012436], [2.721576, 1.570638, 2.147109], [2.718708, 4.714234, 4.286473], [1.341143, 3.918368, 6.504183], [1.380646, 2.344824, 4.289245], [-0.001835, 1.592262, 6.504183], [5.440533, 4.736128, 4.288609], [4.099319, 3.917137, 6.505581], [4.060659, 2.346116, 4.288609], [2.72081, 1.571079, 6.469184], [2.718994, 4.714068, 8.566766], [1.353544, 3.906926, 10.676777], [1.371135, 2.350315, 8.573363], [0.014275, 1.587243, 10.676777], [5.444033, 4.726044, 8.570538], [4.090657, 3.922138, 10.688218], [4.071142, 2.348128, 8.570538], [2.709173, 1.577798, 10.662707]]}}], "run_times": ["r²SCAN lattice constants in the DFT code (2 atoms): 54 s on 16 vCPUs (Intel Xeon).", "r²SCAN equation of state in the DFT code (2 atoms): 19 s on 16 vCPUs (AMD EPYC).", "vibrations with the learned potential PET-OMat (96 atoms): 56 s on 16 vCPUs (AMD EPYC).", "search for sites, and vibrations, with the learned potential PET-OMat (96 atoms): 95 s on 16 vCPUs (AMD EPYC).", "r²SCAN relaxation, 4 runs (24 to 96 atoms): 39 to 322 s each on 16 vCPUs (AMD EPYC, Intel Xeon).", "r²SCAN relaxation, 4 runs (24 atoms): 171 to 1,099 s each on 60 vCPUs (AMD EPYC, Intel Xeon).", "search for states of lower symmetry with the learned potential PET-OMat (24 atoms): 20 s on 16 vCPUs (AMD EPYC)."]}